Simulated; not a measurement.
{"formula": "Cs2SnBr6", "space_group": "Fm-3m", "property": "relaxed structure and ground state", "method": {"name": "LDA", "program": "dft", "in_general": "The crystal is relaxed with density functional theory in a plane-wave PAW code, using LDA, the local density approximation, with spin. DFT starts from a learned potential's guess (PET-MAD or PET-OMat) where that lies near the starting structure, and from the starting structure too where the guess goes far. A few collinear magnetic orders are tried wherever a moment survives, and the relaxation keeps the starting symmetry unless such an order lowers it. All this is at 0 K, for perfectly ordered crystals, without zero-point energy, spin–orbit coupling, a Hubbard U or long-range dispersion forces.", "caveats": ["Its PAW files were made for PBE, and in tests two programs' LDA formation energies typically differed by 0.01 eV per atom, and by 0.02 in oxides."]}, "values": {"volume_Å3_per_atom": 32.09, "density_g_per_cm3": 4.97, "formation_energy_eV_per_atom": -1.268, "band_gap_eV": 0.95, "least_direct_gap_eV": 0.95, "magnetic_order": "none"}, "structure": {"cell": {"a": 10.492}, "sites": [["Cs", "8c", 0.25, 0.25, 0.25], ["Sn", "4a", 0, 0, 0], ["Br", "24e", 0.2481, 0, 0]], "relaxed_in": "LDA", "starting_structure": "a calculated one from the Materials Project", "before_relaxation": {"space_group": "Fm-3m", "cell": {"a": 10.986}, "sites": [["Cs", "8c", 0.25, 0.25, 0.25], ["Sn", "4a", 0, 0, 0], ["Br", "24e", 0.2394, 0, 0]]}}, "notes_on_the_results": {"notes": ["Relaxed Cs₂SnBr₆: space group Fm-3m, 9 atoms in the primitive cell, 32.09 Å³ per atom, 4.97 g/cm³", "Neighbours: Cs has 12 Br at 3.71 Å [CsBr₁₂ cuboctahedron]. Sn has 6 Br at 2.60 Å [SnBr₆ octahedron]. Br has 1 Sn at 2.60 Å and 4 Cs at 3.71 Å.", "Formation energy: −1.268 eV per atom, from bcc Cs (space group Im-3m), white Sn (space group I4_1/amd; LDA puts this form 18 meV per atom lower than grey Sn) and solid Br₂ (space group Cmce).", "Magnetism: no moments survive from a start with parallel spins.", "Band gap (LDA): 0.95 eV, direct, at Γ."]}, "run_times": {"this_calculation": ["LDA single point, 2 runs (9 atoms): 7 s (5×5×5 k-mesh) and 8 s (3×3×3 k-mesh, spin-polarised) on 4 vCPUs.", "LDA relaxation, 2 runs (9 atoms): 5 s (4×4×4 k-mesh, 2 steps) and 6 s (3×3×3 k-mesh, 5 steps) on 4 vCPUs (AMD EPYC).", "LDA single point with band energies, 2 runs (9 atoms, 5×5×5 k-mesh): 5 s (bands at 2 k-points) and 8 s (bands at 32 k-points) on 4 vCPUs.", "Together these used 2.6 vCPU-minutes."]}}